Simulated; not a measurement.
{"formula": "SmIr3B2", "space_group": "P6/mmm", "property": "surface energy and work function", "of": {"face": "(1 0 -1 1)", "terminations": ["Ir, with B at 0.43 Å beneath it as cut", "B, with SmIr2 at 0.87 Å beneath it as cut"]}, "method": {"name": "r²SCAN on a slab", "program": "our DFT code", "known_error": "In our r²SCAN tests, work functions were 0.2 eV too low on average and up to 0.7 (37 faces of 16 crystals), and five elements' mean surface energies within 21% of measurement; compounds' are untested."}, "notes": ["The surface stress is rough: in our test on one face of a metal, it went from 0.8 to 1.9 N/m with the mesh and the thickness.", "The slab's two sides differ, so its energy and stress are their means, and any pair of numbers is in the order of the terminations.", "The slab is bare and stoichiometric. A learned potential (PET-OMat) chose its cut and starting positions, from which r²SCAN relaxed it, with its middle held. A reconstruction may have been missed, and no other thickness was tried.", "The values leave out spin–orbit coupling.", "The remaining notes are on the crystal's structure and ground state.", "Sm is calculated as trivalent, with its 4f electrons held in the core, so their moment and levels are left out. Its PAW file is pslibrary's, regenerated with an added f projector that was set by agreement with VASP.", "The ground state's values with spin–orbit coupling are our DFT code's without it, plus the changes that VASP finds in r²SCAN, since our DFT code can't add it with our PAW files that hold 4f electrons in the core."], "structure": {"cell": {"a": 5.48, "c": 3.127}, "sites": [["Sm", "1a", 0, 0, 0], ["Ir", "3g", 0.5, 0, 0.5], ["B", "2c", "1/3", "2/3", 0]], "relaxed_in": "r²SCAN", "starting_structure": "a calculated one from the Materials Project", "slab": {"atoms": 30, "thickness_A": 13.1, "surface_cell": {"a": 5.48, "b": 6.31, "gamma": 64.3}}}, "values": {"mean_surface_energy_J_per_m2": 1.85, "work_function_eV": [4.41, 3.79], "mean_tensile_surface_stress_averaged_over_directions_N_per_m": 0.3, "outer_atoms_move_out_from_slab_middle_A": [{"Ir": -0.38}, {"B": -0.25}]}, "ground_state": {"method": "r²SCAN", "program": "our DFT code", "energy_above_hull_meV_per_atom": 20, "magnetic_order_without_4f_moments": "none"}, "notes_on_the_results": {"notes": ["The cut breaks 19.3 Ir–B (2.22 Å), 19.3 Sm–Ir (3.15 Å), 6.4 Ir–Ir (2.74 Å), 6.4 Sm–B (3.16 Å) and 3.2 Sm–Sm (3.13 Å) bonds per nm², for the two new faces together.", "Another cut of this face gives 1.83 J/m²."]}, "run_times": {"this_property": ["The learned potential PET-OMat, first guess at the structure, which DFT may not use (6 atoms): 8 s on 4 vCPUs (AMD EPYC).", "The learned potential PET-OMat, screening and relaxations of candidate slabs, 3 runs (at most 112 atoms): from 35 s (1 face) to 3.6 min (11 faces) on 16 vCPUs (AMD EPYC), summing to 5.0 min.", "Our DFT code, r²SCAN relaxation in a fixed cell (30 atoms, 49 k-points, cell with vacuum, 6 steps): 2.4 min on 4 vCPUs (Intel Xeon Platinum 8488C).", "Our DFT code, r²SCAN relaxation in a fixed cell, 3 runs (cell with vacuum): from 18 s (18 atoms, 84 k-points, 5 steps) to 3.0 min (60 atoms, 24 k-points, 8 steps) on 16 vCPUs (AMD EPYC), summing to 4.4 min.", "Our DFT code, r²SCAN single point, 3 runs: from 4 s (12 atoms, 1,350 k-points) to 6 s (60 atoms, 54 k-points, cell with vacuum) on one H100 GPU, summing to 16 s.", "Our DFT code, r²SCAN single point, 2 runs (6 atoms): 31 s (2,520 k-points) and 44 s (2,500 k-points) on 4 vCPUs.", "Our DFT code, r²SCAN single point, 3 runs: from 15 s (12 atoms, 1,260 k-points) to 60 s (60 atoms, 60 k-points, cell with vacuum) on 16 vCPUs (AMD EPYC), summing to 97 s.", "Together these used 3.2 vCPU-hours and 16 s of an H100.", "These runs were for 4 cuts of its faces together."]}}